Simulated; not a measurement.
{"formula": "C16H30Cl4N4O2U", "space_group": "P-1", "property": "spin–orbit splittings at the band edges", "method": {"name": "r²SCAN with spin–orbit coupling", "program": "dft", "known_error": "In our tests on 11 semiconductors with no atom heavier than tellurium, r²SCAN's split-off energies were typically 5% under the measured ones (in Carrier and Wei, arXiv:cond-mat/0403409), while its gaps are usually too narrow, and its spin splittings have had only one test against measurement (Sakano et al., arXiv:1205.3005)."}, "notes": ["The bands, and so the gap, were made self-consistent with spin–orbit coupling, with no atom moved.", "The crystal has an inversion, which with time reversal keeps every level twofold, so no band's spins are split.", "Coordinates of k are in the reciprocal axes of the conventional cell.", "The remaining notes are on the crystal's structure and ground state.", "In a crystal of molecules, the gap in r²SCAN+rVV10 was typically 35 to 45% narrower than by G₀W₀ in our tests.", "With spin–orbit coupling a gap in r²SCAN+rVV10 is usually too narrow, so it needn't be nearer the real one than the gap without."], "values": {"r²SCAN_gap_without_the_coupling_eV": 2.52, "r²SCAN_gap_with_the_coupling_eV": 2.34, "valence_top_at": "zone-boundary point k = (0.5, 0.5, 0.5)", "conduction_bottom_at": "zone-boundary point k = (0.5, 0.5, 0.5)", "valence_spin_splitting_meV": 0, "valence_spin_splitting_coefficient_α_eV_Å": 0, "conduction_spin_splitting_meV": 0, "conduction_spin_splitting_coefficient_α_eV_Å": 0}, "structure": {"cell": {"a": 8.848, "b": 8.781, "c": 8.891, "alpha": 75.56, "beta": 68.03, "gamma": 64.43}, "sites": [["N", "2i", 0.224, 0.291, 0.2103], ["N", "2i", 0.2583, 0.078, 0.3964], ["H", "2i", 0.1477, 0.3508, 0.003], ["H", "2i", 0.158, 0.5301, 0.7511], ["H", "2i", 0.145, 0.5234, 0.0758], ["H", "2i", 0.1674, 0.9069, 0.5781], ["H", "2i", 0.1927, 0.4799, 0.3441], ["H", "2i", 0.2351, 0.2038, 0.5855], ["H", "2i", 0.2665, 0.0459, 0.1609], ["H", "2i", 0.3169, 0.5622, 0.5691], ["H", "2i", 0.3203, 0.8226, 0.3925], ["H", "2i", 0.3394, 0.3537, 0.6613], ["H", "2i", 0.3547, 0.6198, 0.8163], ["H", "2i", 0.3931, 0.8689, 0.5325], ["H", "2i", 0.4688, 0.2348, 0.9051], ["H", "2i", 0.481, 0.3779, 1.0024], ["H", "2i", 0.4581, 0.5377, 0.292], ["U", "1a", 0, 0, 0], ["C", "2i", 0.2193, 0.3907, 0.052], ["C", "2i", 0.2156, 0.3489, 0.3446], ["C", "2i", 0.2367, 0.215, 0.4617], ["C", "2i", 0.2514, 0.1263, 0.2438], ["C", "2i", 0.2988, 0.4838, 0.6859], ["C", "2i", 0.2869, 0.9075, 0.4802], ["C", "2i", 0.4049, 0.4908, 0.7836], ["C", "2i", 0.4045, 0.3654, 0.9373], ["O", "2i", 0.0469, 0.826, 0.8987], ["Cl", "2i", 0.1259, 0.7886, 0.2353], ["Cl", "2i", 0.32, 0.0073, 0.8404]], "relaxed_in": "r²SCAN+rVV10", "starting_structure": "a measured one from the Crystallography Open Database"}, "ground_state": {"method": "r²SCAN+rVV10", "program": "dft", "energy_above_hull_meV_per_atom": 153, "magnetic_order": "none"}, "notes_on_the_results": {"notes": ["Without the coupling, neither edge is a threefold level that lies clear of the other bands, so no split-off energy is given."]}, "run_times": {"this_property": ["r²SCAN single point, 2 runs (57 atoms): 16 s (3×3×3 k-mesh) and 17 s (80 k-points) on 16 vCPUs.", "r²SCAN single point with band energies, 2 runs (57 atoms, 3×3×3 k-mesh): 16 s (bands at 38 k-points) and 38 s (bands at 108 k-points) on 16 vCPUs.", "r²SCAN+SOC single point with band energies (57 atoms, 3×3×3 k-mesh, with a search for the band edges over many further k-points): 25 s on 16 vCPUs (AMD EPYC).", "Together these used 30 vCPU-minutes."]}}